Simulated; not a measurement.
{"formula": "VAsO2", "space_group": "C2/m", "property": "electric field gradients and quadrupole couplings", "method": {"name": "r²SCAN+U (U = 1 eV on V)", "program": "dft", "known_error": "In our tests on 74 crystals, none a known magnet or with a U, 83 quadrupole couplings lay typically 10% from the measured ones, but small ones can be far off, and in four salts with nearly degenerate d orbitals Fe's Mössbauer splittings were mostly 1.6 to 3 times too large."}, "notes": ["The gradients are for atoms at rest. Vzz is the tensor's principal value of largest size. A coupling is the size of eQVzz/h, for the isotope's tabulated quadrupole moment Q (Stone, IAEA, INDC(NDS)-0833, 2021).", "The gradients are those of the magnetic state, whose order, uneven filling of the orbitals or slight distortion can give a site a gradient or an asymmetry that the structure's symmetry forbids. Where it makes a site's atoms differ, the largest is given. An NQR line leaves out the hyperfine field of that order, which would split it.", "The remaining notes are on the crystal's structure and ground state.", "r²SCAN+U can choose the wrong magnetic order, or give one to a crystal that really has none.", "With a U, an order of the d orbitals can distort a crystal far more than it really does."], "caution": "Some of these results are doubtful; see the notes after them.", "structure": {"cell": {"a": 5.253, "b": 2.967, "c": 6.52, "beta": 104.53}, "sites": [["V", "2a", 0, 0, 0], ["As", "2d", 0, 0.5, 0.5], ["O", "4i", 0.3916, 0, 0.166]], "relaxed_in": "r²SCAN+U (U = 1 eV on V)", "starting_structure": "a calculated one from the Alexandria database"}, "values": {"sites": {"V": {"Vzz_1e21_V_per_m2": -7.49, "asymmetry": 0.43, "isotope": "51V", "quadrupole_coupling_size_MHz": 9.41, "highest_NQR_line_MHz": 1.98}, "As": {"Vzz_1e21_V_per_m2": 28.0, "asymmetry": 0.02, "Vzz_axis": "towards a neighbouring O", "isotope": "75As", "quadrupole_coupling_size_MHz": 211, "highest_NQR_line_MHz": 105}, "O": {"Vzz_1e21_V_per_m2": 4.89, "asymmetry": 0.2, "isotope": "17O", "quadrupole_coupling_size_MHz": 3.03, "highest_NQR_line_MHz": 0.902}}}, "ground_state": {"method": "r²SCAN+U", "program": "dft", "energy_above_hull_meV_per_atom": 218, "magnetic_order": "antiferromagnetic"}, "notes_on_the_results": {"notes": ["By Löwdin's projections, As's p orbital along the axis of Vzz holds 0.58 electrons, and the two across it 1.04 each on average. These counts move charge from anions to cations, so they compare only between sites with like neighbours, and to about 0.03 electron. In our tests such counts followed large changes of a gradient, but not always those of about 10%.", "At V and O, a coarser mesh of k-points may change the gradient by up to a quarter, or by 0.04 × 10²¹ V/m² where it is small.", "The remaining notes are on the crystal's structure and ground state.", "The crystal's relaxation began in space group R-3m with 4 atoms in the primitive cell, and didn't keep that symmetry.", "The electrons with a U may settle in several states, and this is the lowest that a search found in this cell.", "The crystal comes out as a metal with its U, which suits insulators: a U favours moments, and an order of charges or orbitals that would open a gap can be missed."]}, "run_times": {"this_property": ["r²SCAN+U single point with electric field gradients, 2 runs (16 atoms, spin-polarised): 39 s (576 k-points) and 97 s (1,152 k-points) on 16 vCPUs (AMD EPYC).", "r²SCAN+U single point (16 atoms, 1,568 k-points, spin-polarised): 1.8 min on 16 vCPUs (AMD EPYC).", "Together these used 65 vCPU-minutes."]}}